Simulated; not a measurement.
{"formula": "Ta2Cr3Ge", "space_group": "R-3m", "property": "plasma frequency and Fermi velocity", "method": {"name": "r²SCAN", "program": "The DFT code and BoltzTraP2 26.3.1", "known_error": "In our tests on 28 metals, its plasma frequencies missed the measured ones by 13% in the median and were mostly too high, most of all in the magnets Fe and FeSn, at 1.7 and 2.6 times the measured."}, "notes": ["BoltzTraP2 interpolated the bands from 5340 irreducible k-points. The sums over the Fermi surface are at 300 K, without spin–orbit coupling. The plasma frequency is Drude's, unscreened. All electrons are taken to have one mean free path λ, which isn't calculated. Correlations that make electrons heavier are left out.", "The remaining notes are on the crystal's structure and ground state.", "r²SCAN puts the magnetic metals Cr, Fe and Co too low in energy beside many of their compounds, so one that has been made can seem unstable, most of all where that element is among its competing phases."], "caution": "The crystal's structure or ground state is in some doubt; see the notes after the results.", "values": {"plasma_frequency_eV": 3.0, "rms_fermi_velocity_1e5_m_per_s": 4.17, "resistivity_times_mean_free_path_1e-16_ohm_m2": 23.8, "lowest_plasma_frequency_eV": 2.92, "highest_plasma_frequency_eV": 3.16, "resistivity_times_mean_free_path_along_best_axis_1e-16_ohm_m2": 21.4, "resistivity_times_mean_free_path_along_worst_axis_1e-16_ohm_m2": 25.2}, "structure": {"cell": {"a": 4.844, "c": 12.321}, "sites": [["Ta", "6c", 0, 0, 0.378], ["Cr", "9d", 0.5, 0, 0.5], ["Ge", "3a", 0, 0, 0]], "relaxed_in": "r²SCAN", "starting_structure": "a calculated one from the Alexandria database"}, "ground_state": {"method": "r²SCAN", "program": "dft", "energy_above_hull_meV_per_atom": 64, "magnetic_order": "none"}, "notes_on_the_results": {"notes": ["The plasma frequency is 2.92 eV in the ab plane and 3.16 along c, with a root mean square of 3.00. On their own k-mesh, these sums have 0.28 states per eV and atom at the Fermi level.", "The resistivity times λ is 25.2 × 10⁻¹⁶ Ω m² in the ab plane and 21.4 along c, with a harmonic mean of 23.8.", "The remaining notes are on the crystal's structure and ground state.", "Another structure of this formula, one built by analogy with a form of Ta₂V₃Ge, in space group P6_3/mmc, lies 31 meV per atom below the crystal."]}, "run_times": {"this_property": ["r²SCAN single point with band energies, 6 runs (6 atoms, 8×8×8 k-mesh): from 12 s (bands at 111 k-points) to 32 s (bands at 320 k-points) on 4 vCPUs (Intel Xeon), summing to 2.0 min.", "r²SCAN single point with band energies, 5 runs (6 atoms, 8×8×8 k-mesh): from 5 s (bands at 670 k-points) to 29 s (bands at 1,780 k-points) on 16 vCPUs, summing to 63 s.", "BoltzTraP2, band interpolation and Boltzmann transport, 4 runs (6 atoms): from 4 s (5 bands, 111 irreducible k-points) to 19 s (5 bands, 1,834 irreducible k-points) on 4 vCPUs (Intel Xeon), summing to 33 s.", "BoltzTraP2, band interpolation and Boltzmann transport (6 atoms, 5 bands, 5,340 irreducible k-points): 1.7 min on 32 vCPUs (AMD EPYC).", "Together these used 81 vCPU-minutes."]}}